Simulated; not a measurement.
{"formula": "Tl2MgCr3F12", "space_group": "R-3m", "property": "electric field gradients and quadrupole couplings", "method": {"name": "r²SCAN+U (U = 1 eV on Cr)", "program": "dft", "known_error": "In our tests on 74 crystals, none a known magnet or with a U, 83 quadrupole couplings lay typically 10% from the measured ones, but small ones can be far off, and in four salts with nearly degenerate d orbitals Fe's Mössbauer splittings were mostly 1.6 to 3 times too large."}, "notes": ["The gradients are for atoms at rest. Vzz is the tensor's principal value of largest size. A coupling is the size of eQVzz/h, for the isotope's tabulated quadrupole moment Q (Stone, IAEA, INDC(NDS)-0833, 2021). A site's number counts its element's sites in the structure's order.", "Spin–orbit coupling is left out, which can move the gradients at and beside Tl. In our tests it moved some heavy elements' by next to nothing, and Bi's in Bi₂Se₃ by over half.", "We haven't compared a gradient at Tl with measurement, so the known error doesn't cover it.", "The gradients are those of the magnetic state, whose order, uneven filling of the orbitals or slight distortion can give a site a gradient or an asymmetry that the structure's symmetry forbids. Where it makes a site's atoms differ, the largest is given. An NQR line leaves out the hyperfine field of that order, which would split it.", "The remaining notes are on the crystal's structure and ground state.", "r²SCAN+U can choose the wrong magnetic order, or give one to a crystal that really has none."], "caution": "Some of these results are doubtful; see the notes after them.", "structure": {"cell": {"a": 7.395, "c": 17.624}, "sites": [["Tl", "6c", 0, 0, 0.3382], ["Mg", "3a", 0, 0, 0], ["Cr", "9d", 0.5, 0, 0.5], ["F", "18h", 0.1239, 0.8761, 0.1935], ["F", "18h", 0.1285, 0.8715, 0.9385]], "relaxed_in": "r²SCAN+U (U = 1 eV on Cr)", "starting_structure": "a calculated one from the Alexandria database"}, "values": {"sites": {"Tl": {"Vzz_1e21_V_per_m2": -1.38, "asymmetry": 0.0}, "Mg": {"Vzz_1e21_V_per_m2": 0.29, "asymmetry": 0.0, "Vzz_axis": "along c", "isotope": "25Mg", "quadrupole_coupling_size_MHz": 1.39, "highest_NQR_line_MHz": 0.417}, "Cr": {"Vzz_1e21_V_per_m2": 1.96, "asymmetry": 0.23, "isotope": "53Cr", "quadrupole_coupling_size_MHz": 7.12, "highest_NQR_line_MHz": 3.59}, "F1": {"Vzz_1e21_V_per_m2": 9.57, "asymmetry": 0.22}, "F2": {"Vzz_1e21_V_per_m2": 7.06, "asymmetry": 0.53}}}, "ground_state": {"method": "r²SCAN+U", "program": "dft", "energy_above_hull_meV_per_atom": 9, "magnetic_order": "ferromagnetic", "kind_of_order_is_decided_in_this_method": false}, "notes_on_the_results": {"notes": ["At Tl, Cr, F1 and F2, a coarser mesh of k-points may change the gradient by up to a quarter, or by 0.04 × 10²¹ V/m² where it is small.", "The remaining notes are on the crystal's structure and ground state.", "The lowest calculated mixture of competing phases rests on the fitted energy of Cr, with which that metal's compounds are usually off by 0.1 eV for each of its atoms, and seldom by over 0.3. Alloys and other metal-rich compounds of Cr are left out in r²SCAN+U, and one of them might lower the mixture.", "The magnetic order is undecided, since the lowest states are too close to rank with confidence.", "The electrons with a U may settle in several states, and this is the lowest that a search found in this cell.", "The ground state's Fermi level lies about 0.2 eV above a gap of about 2.2 eV, with 1 electron between them for every 18 atoms.", "The crystal comes out as a metal with its U, which suits insulators: a U favours moments, and an order of charges or orbitals that would open a gap can be missed."]}, "run_times": {"this_property": ["r²SCAN+U single point with electric field gradients, 2 runs (18 atoms, spin-polarised): 46 s (7×7×7 k-mesh) and 80 s (9×9×9 k-mesh) on 16 vCPUs (Intel Xeon)."]}}